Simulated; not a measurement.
{"material": "amorphous SiO₂/largely crystalline HfO₂ with an oxide layer of 75% Na and 25% Ti", "family": "dipole layers between amorphous silica and largely crystalline hafnia", "design": {"dopant": "Ti", "codopant": "Na", "share": 75}, "added_cations_1e14_per_cm2": {"Na": 5.44, "Ti": 1.81}, "method": "Learned potentials made this structure. NEP89 quenched the two films, and PET-MAD relaxed them, and then, with every mass set to 25 u, melted the middle of the stack at 5000 K, held it at 3200 K for 4.5 ps, cooled it to 1400 K in 9 ps and then to 100 K, and relaxed it. r²SCAN at 500 eV (PAW, Γ point, dipole correction) then relaxed it for up to 12 steps, towards 0.12 eV/Å. Atoms tagged 0 stayed where the potentials put them, and those tagged 2 moved as one body. The undoped stacks' and crystalline oxides' values were calculated beforehand in the DFT code, with the same PAW files. A threshold shift is the vacuum step of a blank, which is the same stack with a layer of HfO₂, less this stack's.", "check_against_measurements": "This method missed its check: for six elements, differences between mean shifts were 0.32 V off, where 0.25 was allowed and predicting no change gives 0.44. That supports a large change's direction, and not its size. The other quantities are unchecked. No measured shift was compared for Na. Measured with Ti alone, in other stacks: about +0.25 V for 1 nm of its oxide (Maeng et al., Applied Physics Letters 96, 082905, 2010).", "limits": "There is no silicon channel, gate metal or fixed charge, and the layer was put at the interface by hand. The potentials have no explicit long-range electrostatics. PET-MAD's energies favour large dipoles more than r²SCAN's do, so it probably exaggerates differences between layers. The slab's free faces can set its gap. The melt's height is fixed by an assumed volume for each oxide, which the added thickness mostly repeats.", "note": "This is one small glass. Its step scatters from glass to glass by 0.6 to 1.2 V, depending on the layer, so only the mean of many is a prediction. A state's shares are as the DFT code divides it among the atoms, and another division would give other shares.", "zero_of_the_shifts": "The blank only adds HfO₂ to HfO₂, which should shift nothing, yet its vacuum step lies 0.26 ± 0.05 V from that of the stack with no layer, for an unknown cause. So the zero of these shifts is unsure by about that much, and those from the blank were mostly more negative than the measured ones.", "threshold_shift_of_all_cells_V": {"mean": -1.309, "standard_error": 0.075, "cells": 128, "mean_from_the_stack_with_no_layer": -1.045}, "r2SCAN": {"vacuum_step_hafnia_less_silica_eV": -0.658, "slab_gap_eV": 2.951, "highest_filled_state_shares": {"O": 0.96, "Si": 0.0, "Hf": 0.03, "Na": 0.01, "Ti": 0.0}, "lowest_empty_state_shares": {"O": 0.2, "Si": 0.0, "Hf": 0.05, "Na": 0.0, "Ti": 0.75}, "threshold_shift_V": -0.487, "largest_force_left_eV_per_angstrom": 0.103, "dopants": {"Na": {"effective_coordination_number": 4.37, "oxygen_bond_angstrom": 2.416, "share_of_its_oxygens_on_Si": 0.28, "share_of_its_oxygens_on_Hf": 0.92}, "Ti": {"effective_coordination_number": 5.62, "oxygen_bond_angstrom": 1.969, "share_of_its_oxygens_on_Si": 0.08, "share_of_its_oxygens_on_Hf": 0.92}}, "Si_O_Si_bridges": 44, "oxygens_on_one_Si": 8, "O_O_bonds": 0}, "structure_from_the_learned_potentials": {"cell_angstrom": [10.5, 10.5, 28.0], "elements": "O O O O O O O O O Si O O Si Si O Si Si Si O O O O O O O Si O O O O O Si O O O O O O O O O O Si Si Si O Si O O O Si O O O Si Si O O Si Si Si O Si O Si Si O O Si O Si Si O Hf O O Hf Hf Hf O O Hf Hf O O O O Hf O O O O Hf Hf Hf Hf Hf O O O O Hf Hf O O O Hf O Hf O O O Hf Hf O O Hf O O Hf O Hf O O O Hf Hf O O O O O O Hf O O O O O O O O O O Na O Na Na O O O O Ti Na O Na O Ti Na", "tags": "011011101101010001010010001001110010000111001101111111010001000001001111211122121221111211221111112221122222122211212222221212211111221222121111111111111111111", "positions_angstrom": [[2.528, 2.356, 7.636], [2.659, 8.414, 10.571], [8.923, 10.492, 10.47], [9.384, 2.866, 5.364], [2.935, 2.768, 11.659], [0.586, 3.999, 11.584], [2.124, 7.051, 14.348], [5.701, 1.542, 8.022], [5.121, 2.006, 10.691], [1.47, 7.676, 9.806], [9.777, 0.232, 5.633], [1.184, 6.248, 10.526], [1.121, 2.605, 8.41], [9.946, 1.675, 13.27], [4.651, 5.591, 5.094], [5.046, 5.304, 8.248], [5.757, 1.38, 6.409], [9.121, 9.156, 9.565], [10.267, 6.33, 7.449], [9.208, 0.255, 13.648], [6.161, 8.542, 7.751], [0.676, 4.146, 8.254], [4.382, 8.41, 12.635], [8.3, 8.687, 6.082], [2.06, 7.514, 8.234], [2.782, 2.344, 6.018], [3.543, 0.128, 11.453], [6.246, 7.569, 5.308], [6.214, 5.723, 7.216], [9.652, 7.578, 14.39], [0.008, 8.404, 9.972], [10.418, 5.375, 11.057], [2.756, 3.814, 5.33], [6.211, 10.37, 5.934], [7.461, 2.159, 9.894], [10.495, 1.789, 7.569], [9.468, 9.701, 8.088], [2.093, 6.323, 5.925], [4.251, 1.66, 5.796], [5.282, 8.971, 10.252], [1.128, 2.056, 9.907], [7.754, 8.188, 9.717], [6.706, 8.83, 6.254], [8.045, 3.649, 5.95], [3.971, 9.078, 11.241], [3.675, 7.675, 16.579], [3.29, 5.213, 5.912], [7.65, 5.851, 14.13], [8.959, 2.25, 12.057], [5.283, 6.582, 9.303], [4.057, 1.601, 11.837], [5.544, 3.978, 9.063], [7.04, 0.576, 12.142], [9.524, 5.953, 12.267], [1.117, 7.121, 6.963], [8.094, 1.243, 11.074], [1.428, 1.684, 5.369], [7.371, 4.934, 5.122], [9.78, 4.975, 8.215], [1.367, 2.605, 11.41], [6.162, 5.963, 5.611], [6.855, 2.518, 5.974], [9.676, 9.382, 6.517], [8.59, 4.231, 7.39], [10.389, 1.69, 5.937], [6.138, 8.017, 9.263], [3.717, 4.89, 7.443], [0.492, 8.458, 6.272], [7.554, 0.427, 13.696], [9.392, 5.201, 9.776], [5.926, 2.432, 9.367], [9.234, 6.092, 13.885], [3.506, 9.113, 22.906], [4.012, 1.685, 15.347], [1.609, 5.515, 16.7], [4.535, 1.685, 13.375], [1.758, 2.713, 22.476], [1.758, 7.962, 22.474], [0.858, 3.695, 15.779], [7.009, 6.672, 22.842], [2.616, 0.85, 16.896], [3.507, 5.298, 21.375], [5.258, 7.961, 22.474], [6.919, 9.635, 14.385], [1.056, 3.02, 17.622], [6.466, 2.612, 18.453], [7.034, 5.259, 19.23], [0.011, 0.048, 21.375], [1.166, 9.005, 16.238], [5.069, 9.571, 17.974], [0.005, 3.863, 22.9], [5.256, 9.428, 21.086], [2.046, 1.709, 18.659], [6.283, 9.736, 16.337], [5.236, 4.246, 18.708], [0.61, 7.172, 15.695], [8.788, 5.113, 18.178], [3.517, 5.31, 19.25], [0.008, 6.674, 22.842], [3.509, 1.423, 22.848], [1.758, 4.177, 21.084], [7.072, 2.621, 16.382], [3.805, 7.968, 14.559], [8.76, 9.432, 21.082], [1.76, 1.45, 20.894], [8.761, 6.703, 20.888], [8.758, 2.711, 22.469], [0.008, 9.115, 22.9], [8.653, 1.314, 18.736], [7.005, 3.862, 22.895], [5.254, 1.449, 20.888], [7.009, 1.422, 22.839], [2.903, 9.275, 17.379], [1.765, 6.082, 18.642], [5.258, 6.7, 20.891], [0.05, 5.223, 19.283], [5.256, 2.712, 22.469], [8.757, 4.18, 21.081], [8.763, 1.452, 20.886], [0.007, 5.297, 21.374], [1.76, 6.699, 20.891], [7.008, 0.045, 21.373], [10.474, 0.485, 19.045], [3.508, 3.864, 22.902], [5.306, 5.454, 17.168], [7.007, 5.297, 21.374], [3.508, 0.046, 21.38], [7.305, 1.807, 14.514], [6.817, 7.769, 16.572], [3.396, 0.149, 19.271], [10.292, 5.177, 14.76], [1.831, 8.014, 18.57], [1.76, 9.426, 21.082], [8.759, 7.964, 22.47], [6.956, 0.249, 19.303], [3.507, 6.672, 22.846], [0.008, 1.422, 22.846], [5.255, 4.178, 21.08], [5.315, 3.258, 15.578], [7.008, 9.113, 22.899], [7.64, 4.655, 16.463], [8.927, 3.053, 17.82], [10.195, 2.392, 14.69], [5.176, 6.5, 14.59], [6.664, 7.726, 12.964], [4.308, 9.906, 15.341], [5.455, 7.441, 18.694], [10.016, 8.497, 18.745], [3.905, 2.598, 18.677], [9.67, 6.669, 17.288], [2.568, 3.095, 15.113], [0.858, 1.511, 12.499], [5.192, 0.909, 18.737], [3.657, 5.097, 15.642], [5.508, 1.154, 16.772], [6.274, 3.594, 13.389], [8.015, 0.541, 16.908], [6.499, 6.144, 15.834], [10.121, 0.034, 15.766]]}, "structure_after_r2SCAN": {"cell_angstrom": [10.5, 10.5, 28.0], "elements": "O O O O O O O O O Si O O Si Si O Si Si Si O O O O O O O Si O O O O O Si O O O O O O O O O O Si Si Si O Si O O O Si O O O Si Si O O Si Si Si O Si O Si Si O O Si O Si Si O Hf O O Hf Hf Hf O O Hf Hf O O O O Hf O O O O Hf Hf Hf Hf Hf O O O O Hf Hf O O O Hf O Hf O O O Hf Hf O O Hf O O Hf O Hf O O O Hf Hf O O O O O O Hf O O O O O O O O O O Na O Na Na O O O O Ti Na O Na O Ti Na", "tags": "011011101101010001010010001001110010000111001101111111010001000001001111211122121221111211221111112221122222122211212222221212211111221222121111111111111111111", "positions_angstrom": [[2.528, 2.356, 7.636], [2.643, 8.394, 10.554], [8.945, 10.481, 10.44], [9.384, 2.866, 5.364], [2.918, 2.765, 11.634], [0.571, 3.985, 11.571], [2.025, 6.951, 14.186], [5.701, 1.542, 8.022], [5.13, 2.062, 10.68], [1.462, 7.652, 9.796], [9.777, 0.232, 5.633], [1.176, 6.214, 10.485], [1.121, 2.605, 8.41], [9.896, 1.621, 13.2], [4.651, 5.591, 5.094], [5.046, 5.304, 8.248], [5.757, 1.38, 6.409], [9.127, 9.138, 9.558], [10.267, 6.33, 7.449], [9.151, 0.196, 13.532], [6.161, 8.542, 7.751], [0.676, 4.146, 8.254], [4.359, 8.429, 12.568], [8.3, 8.687, 6.082], [2.06, 7.514, 8.234], [2.782, 2.344, 6.018], [3.517, 0.144, 11.307], [6.246, 7.569, 5.308], [6.214, 5.723, 7.216], [9.54, 7.512, 14.322], [0.002, 8.374, 9.956], [10.403, 5.357, 11.033], [2.756, 3.814, 5.33], [6.211, 10.37, 5.934], [7.474, 2.145, 9.828], [10.495, 1.789, 7.569], [9.468, 9.701, 8.088], [2.093, 6.323, 5.925], [4.251, 1.66, 5.796], [5.271, 8.983, 10.203], [1.123, 2.044, 9.897], [7.758, 8.178, 9.705], [6.706, 8.83, 6.254], [8.045, 3.649, 5.95], [3.956, 9.091, 11.178], [3.597, 7.575, 16.438], [3.29, 5.213, 5.912], [7.546, 5.777, 13.992], [8.945, 2.233, 11.988], [5.29, 6.577, 9.305], [4.038, 1.591, 11.771], [5.564, 3.982, 9.036], [7.006, 0.548, 12.029], [9.486, 5.956, 12.198], [1.117, 7.121, 6.963], [8.09, 1.226, 11.009], [1.428, 1.684, 5.369], [7.371, 4.934, 5.122], [9.78, 4.975, 8.215], [1.348, 2.591, 11.401], [6.162, 5.963, 5.611], [6.855, 2.518, 5.974], [9.676, 9.382, 6.517], [8.59, 4.231, 7.39], [10.389, 1.69, 5.937], [6.144, 8.012, 9.257], [3.717, 4.89, 7.443], [0.492, 8.458, 6.272], [7.496, 0.376, 13.586], [9.372, 5.183, 9.761], [5.939, 2.44, 9.349], [9.133, 6.029, 13.801], [3.368, 8.97, 22.738], [3.907, 1.58, 15.247], [1.53, 5.42, 16.551], [4.506, 1.599, 13.303], [1.619, 2.57, 22.308], [1.62, 7.819, 22.306], [0.785, 3.624, 15.667], [6.871, 6.53, 22.674], [2.512, 0.745, 16.752], [3.368, 5.155, 21.207], [5.119, 7.818, 22.306], [6.851, 9.579, 14.249], [0.936, 2.903, 17.49], [6.336, 2.5, 18.318], [6.897, 5.14, 19.064], [-0.128, -0.095, 21.207], [1.116, 8.94, 16.037], [4.964, 9.471, 17.824], [-0.133, 3.72, 22.731], [5.118, 9.285, 20.918], [1.928, 1.592, 18.52], [6.186, 9.642, 16.187], [5.098, 4.136, 18.543], [0.539, 7.096, 15.569], [8.665, 5.021, 18.033], [3.374, 5.173, 19.08], [-0.13, 6.531, 22.674], [3.37, 1.28, 22.68], [1.62, 4.034, 20.916], [6.979, 2.541, 16.26], [3.7, 7.862, 14.433], [8.621, 9.289, 20.914], [1.621, 1.308, 20.726], [8.622, 6.56, 20.72], [8.619, 2.568, 22.301], [-0.13, 8.972, 22.732], [8.536, 1.2, 18.582], [6.866, 3.718, 22.727], [5.116, 1.306, 20.72], [6.87, 1.279, 22.671], [2.805, 9.175, 17.236], [1.624, 5.973, 18.5], [5.119, 6.557, 20.722], [-0.076, 5.07, 19.125], [5.117, 2.569, 22.301], [8.618, 4.037, 20.913], [8.625, 1.309, 20.718], [-0.132, 5.154, 21.206], [1.622, 6.556, 20.723], [6.869, -0.098, 21.205], [10.348, 0.355, 18.881], [3.369, 3.721, 22.734], [5.185, 5.364, 17.017], [6.868, 5.154, 21.206], [3.369, -0.097, 21.212], [7.235, 1.754, 14.396], [6.696, 7.669, 16.413], [3.252, 0.009, 19.103], [10.178, 5.094, 14.652], [1.702, 7.902, 18.384], [1.622, 9.283, 20.914], [8.62, 7.821, 22.302], [6.832, 0.134, 19.14], [3.369, 6.529, 22.678], [-0.131, 1.279, 22.678], [5.117, 4.035, 20.912], [5.206, 3.169, 15.487], [6.87, 8.97, 22.731], [7.534, 4.577, 16.315], [8.786, 2.954, 17.695], [10.103, 2.315, 14.629], [5.062, 6.383, 14.413], [6.599, 7.684, 12.888], [4.215, 9.809, 15.202], [5.317, 7.316, 18.517], [9.895, 8.404, 18.584], [3.78, 2.469, 18.534], [9.601, 6.58, 17.172], [2.469, 2.987, 14.98], [0.832, 1.478, 12.464], [5.081, 0.797, 18.592], [3.563, 4.98, 15.456], [5.423, 1.045, 16.636], [6.156, 3.579, 13.323], [7.912, 0.433, 16.764], [6.366, 6.044, 15.687], [10.069, -0.009, 15.674]]}, "run_times": ["melt and quench of 2 cells with the learned potential PET-MAD, 64 runs (159 atoms): 2,550 to 6,234 s each on 4 vCPUs (AMD EPYC, Intel Xeon).", "r²SCAN relaxation, 128 runs (159 atoms): 99 to 938 s each on 16 vCPUs (AMD EPYC, Intel Xeon).", "HSE06 single point, 4 runs (159 atoms): 542 to 815 s each on 16 vCPUs (AMD EPYC, Intel Xeon)."]}